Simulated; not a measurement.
{"formula": "Mg9Si5", "space_group": "R-3c", "property": "optical response and colour of a metal", "method": {"name": "r²SCAN", "program": "dft", "known_error": "In our tests on 21 metals, its reflectance near 633 nm missed the measured one by 4 percentage points in the median, but by 19 to 28 in copper, TiN and AuAl₂, and in an earlier test by 38 in VN."}, "notes": ["The spectrum is that of independent particles, without local fields or spin–orbit coupling. The free electrons' damping isn't calculated, but taken as 0.1 eV. The transitions between bands are smeared by 0.1 eV, and their lifetimes, which would smooth peaks and dips, are left out.", "A reflectance is a flat surface's at normal incidence, and the colour is that of its mirror reflection in daylight. They and ε are means over polarisations. The film is free-standing and has that mean ε, and the sunlight is AM1.5G. The sphere is far smaller than the wavelength, and a value for a range is a mean over photon energy."], "caution": "Some of these results are doubtful; see the notes after them.", "structure": {"cell": {"a": 7.149, "c": 36.581}, "sites": [["Mg", "18e", 0.2536, 0, 0.25], ["Mg", "36f", 0.0369, 0.2888, 0.1372], ["Si", "6b", 0, 0, 0], ["Si", "12c", 0, 0, 0.0799], ["Si", "12c", 0, 0, 0.1933]], "relaxed_in": "r²SCAN", "starting_structure": "a calculated one from the Materials Project"}, "values": {"unscreened_plasma_energy_of_free_electrons_eV": null, "polarisation_of_plasmon_and_onset": "none, as they are those of the mean ε", "lowest_plasmon_eV": null, "interband_onset_eV": 0.38, "reflectance_percent": {"450 nm": 66, "550 nm": 62, "633 nm": 61, "650 nm": 61}, "permittivity_at_633_nm": {"ε1": 16, "ε2": 44}, "interband_ε2": {"0.5 eV": 0.45, "0.75 eV": 0.58, "1 eV": 3.7, "1.25 eV": 15, "1.5 eV": 26, "2 eV": 42, "3 eV": 28, "5 eV": 4.8}, "colour_CIELAB": {"L*": 83, "a*": 0, "b*": -4, "C*": 4}, "sunlight_absorbed_by_an_opaque_piece_percent": 41, "daylight_through_a_10_nm_film_percent": 9, "width_of_hyperbolic_range_eV": 0.0, "absorption_of_a_small_sphere_in_water_um2_per_um3": {"400 to 700 nm": 6.1, "700 to 1350 nm": 1.2}, "mean_interband_ε2_from_800_to_2500_nm": 8.9}, "ground_state": {"method": "r²SCAN", "program": "dft", "energy_above_hull_meV_per_atom": 91, "magnetic_order": "none"}, "notes_on_the_results": {"notes": ["In this method it is a semimetal, whose few free carriers depend on how the Fermi level is smeared. Their plasma energy comes out about 0.9 eV (0.6 across c and 1.3 along c), which is too rough to count as a value, and the plasmon gets none either.", "Up to 8 eV, the mean ε₂ of the transitions between bands has a local peak of 48 at 1.8 eV. It first reaches 1 at 0.38 eV.", "At 633 nm, by axis, ε is 22 + 30i across c and 2.1 + 72i along c. Depending on the polarisation, it reflects 55% across c and 71% along c, a contrast of 16 points.", "The absorption of a small sphere of it in water has no strong, clear peak between 0.5 and 5 eV, but rises to 67 μm² per μm³ by 5 eV. The sphere's plasmon needs ε₁ near −3.5 and a small ε₂.", "From 1.99 eV to 2.76 eV, ε₁ is negative for one polarisation and positive for another. But to count as hyperbolic it has to be larger in size than ε₂ in both, and no such range is 0.05 eV wide. Within that stretch it comes nearest at 2.46 eV, where ε is 9.6 + 37i across c and −13 + 47i along c.", "The remaining notes are on the crystal's structure and ground state.", "Another structure of this formula, one from the Materials Project in space group P6_3/m, lies 21 meV per atom below the crystal.", "The ground state's bands, in r²SCAN, touch or overlap only slightly, and that functional can close a real gap."]}, "run_times": {"this_property": ["r²SCAN single point with independent-particle optics (28 atoms, 108 k-points, 265 bands, k·p interpolation between the k-points): 67 s on 16 vCPUs (Intel Xeon)."]}}